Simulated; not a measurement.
{"formula": "C7H4N3OTl", "space_group": "P-1", "property": "relaxed structure and formation energy", "method": {"name": "r²SCAN+rVV10", "program": "our DFT code", "known_error": "On molecular and organic crystals with hydrogen in our tests, none with a Hubbard U, it put 14 formation energies 0.1 eV per atom below their measured enthalpies, and made volumes 5% too small, on average. Its competing phases and elements may have used any of our builds. Put on one zero, their energies agreed within 0.13 meV per atom in nine of ten, but about one magnetic run in fifty ended in another state."}, "notes": ["The values with spin–orbit coupling rest on a further run, with no atom moved. All the others leave it out. In our tests on six compounds, our DFT code and VASP differed by 0.01 eV per atom on average in the coupling's effect on the formation energy.", "The hull is built from a list of measured and predicted phases of these elements, in the same method. Most of those were relaxed by a learned potential and then loosely by DFT, which in a few left the potential's cell as it was.", "Without spin–orbit coupling, which lowers free atoms of Tl, Pb, Bi and Po, the cohesive energy is too high.", "The formation energy leaves out zero-point energy, which matters with so much hydrogen.", "An organic compound can lie far above the hull and still keep, since its bonds change only over high barriers.", "The groups are judged by their atoms' distances, and leave out bonds to metals.", "A label such as C1 counts that element's sites, in the structure's order.", "The formation energy is relative to hcp Tl, graphite, O₂ molecules, N₂ molecules and H₂ molecules.", "Our list of phases has no other structure of this formula, so none was compared.", "The gap in r²SCAN+rVV10 is typically 20 to 30% too narrow, by our tests."], "values": {"formation_energy_eV_per_atom": 0.072, "energy_above_hull_meV_per_atom": 366, "cohesive_energy_eV_per_atom": 5.11, "band_gap_eV": 1.95, "gap_is_direct": false, "least_direct_gap_eV": 2.22, "density_g_per_cm3": 3.13, "volume_Å3_per_atom": 11.62, "magnetic_order": "none", "formation_energy_with_spin_orbit_eV_per_atom": 0.083, "band_gap_with_spin_orbit_eV": 1.92, "least_direct_gap_with_spin_orbit_eV": 2.2, "covalent_groups_of_non_metals_per_formula_unit": {"C7H4N3O": 1}, "dimensions_of_bonding": 2, "is_polar": false, "nearest_neighbours_Å": {"C–H": 1.08, "C–N": 1.16, "O–N": 1.31, "C–C": 1.38, "Tl–O": 2.63}, "neighbours": {"Tl": "3 O (1 at 2.63, 1 at 2.78 and 1 at 2.79 Å) and 1 N at 2.87 Å [TlO₃N, all to one side, with angles of 62 to 127°; 2 more N at 3.13 to 3.21 Å]", "C1": "3 C (2 at 1.40 and 1 at 1.46 Å)", "C2 and C3": "1 H at 1.08 Å and 2 C at 1.38 to 1.40 Å (C–C–C 119 to 120°)", "C4 and C6": "1 H at 1.08 to 1.09 Å, 1 N at 1.33 to 1.34 Å and 1 C at 1.38 to 1.40 Å (N–C–C 123°)", "C5": "1 N at 1.31 Å and 2 C at 1.43 and 1.46 Å", "C7": "1 N at 1.16 Å and 1 C at 1.43 Å (N–C–C 178°)", "O": "1 N at 1.31 Å and 3 Tl (1 at 2.63, 1 at 2.78 and 1 at 2.79 Å)", "N1": "1 O at 1.31 Å and 1 C at 1.31 Å (O–N–C 116°)", "N2": "2 C at 1.33 and 1.34 Å (119° apart) and 1 Tl at 2.87 Å", "N3": "1 C at 1.16 Å", "H1, H2, H3 and H4": "1 C at 1.08 to 1.09 Å"}, "shortest_distances_of_other_pairs_Å": {"Tl–Tl": 3.64}, "lowest_mixture_of_other_formulas": [{"formula": "C3H6N6", "space_group": "P2_1/c", "share_of_atoms": 0.391, "formation_energy_eV_per_atom": -0.23}, {"formula": "C", "share_of_atoms": 0.333}, {"formula": "NH4CH2O2N", "space_group": "Ibam", "share_of_atoms": 0.172, "formation_energy_eV_per_atom": -0.731, "structure_is_from": "the Materials Project"}, {"formula": "Tl2CO3", "space_group": "C2/m", "share_of_atoms": 0.062, "formation_energy_eV_per_atom": -1.243, "structure_is_from": "the Materials Project"}, {"formula": "Tl", "share_of_atoms": 0.042}], "energy_above_that_mixture_meV_per_atom": 366}, "measured": ["Measured at 120 K: a = 3.736 Å, b = 9.365 Å, c = 12.156 Å, α = 68.14°, β = 86.97° and γ = 79.76° (Marcano et al., Crystal Growth & Design, 2012; COD 4506172). The relaxed volume is 4.3% smaller. In the measured cell, the relaxed fractional coordinates put every atom but H within 0.17 Å of its measured place, and every H within 0.29 Å. A measured place of H is often rough, above all where it was found with X-rays, which hardly see H and put it too near the atom that it is bonded to.", "Measured: volume 12.14 Å³/atom (120 K, diffraction)."], "structure": {"cell": {"a": 3.644, "b": 9.449, "c": 11.804, "alpha": 68.33, "beta": 87.68, "gamma": 79.98}, "sites": [["Tl", "2i", 0.1456, 0.45, 0.3653], ["C", "2i", 0.0368, 0.0442, 0.2408], ["C", "2i", 0.0692, 0.1288, 0.1168], ["C", "2i", 0.09, 0.7163, 0.9311], ["C", "2i", 0.1662, 0.8786, 0.6892], ["C", "2i", 0.2133, 0.8824, 0.2957], ["C", "2i", 0.2795, 0.6497, 0.8542], ["C", "2i", 0.4129, 0.8084, 0.2206], ["O", "2i", 0.3614, 0.6593, 0.4528], ["N", "2i", 0.1952, 0.804, 0.4132], ["N", "2i", 0.3187, 0.7299, 0.7354], ["N", "2i", 0.4207, 0.2548, 0.8378], ["H", "2i", 0.062, 0.6499, 0.0269], ["H", "2i", 0.2025, 0.9392, 0.5926], ["H", "2i", 0.2224, 0.0754, 0.0581], ["H", "2i", 0.4031, 0.5279, 0.8871]], "relaxed_in": "r²SCAN+rVV10", "before_relaxation": {"source": "a measured one from the Crystallography Open Database", "space_group": "P-1", "cell": {"a": 3.736, "b": 9.365, "c": 12.156, "alpha": 68.14, "beta": 86.97, "gamma": 79.76}, "sites": [["Tl", "2i", 0.171, 0.4369, 0.3766], ["C", "2i", 0.0523, 0.0415, 0.2403], ["C", "2i", 0.0736, 0.1242, 0.1203], ["C", "2i", 0.0899, 0.721, 0.9277], ["C", "2i", 0.144, 0.8801, 0.6914], ["C", "2i", 0.2294, 0.8779, 0.2956], ["C", "2i", 0.2696, 0.6552, 0.8524], ["C", "2i", 0.4308, 0.8024, 0.2222], ["O", "2i", 0.3678, 0.656, 0.45], ["N", "2i", 0.2037, 0.8026, 0.4108], ["N", "2i", 0.299, 0.7314, 0.7362], ["N", "2i", 0.4097, 0.2573, 0.8363], ["H", "2i", 0.082, 0.666, 0.015], ["H", "2i", 0.17, 0.938, 0.607], ["H", "2i", 0.22, 0.079, 0.071], ["H", "2i", 0.39, 0.56, 0.885]]}}, "notes_on_the_results": {"notes": ["DFT reaches this structure both by itself and after a learned potential has taken the relaxation's first steps. No distortion of lower symmetry was looked for, except any that an order of spins or orbitals brings, so the crystal may be unstable against one.", "Through its 3 O, Tl shares edges with 2 Tl, and corners with 2 Tl (Tl–O–Tl 84°). That count leaves out C and N.", "The strongest bonds, judged by their lengths, form layers, and the shortest contact between those is H–H at 2.33 Å. Between atoms other than H it is C–N at 3.31 Å.", "No moments survive from a start with parallel spins.", "The band gap is indirect, from Γ to the zone-boundary point k = (0.5, 0, 0). The least direct gap lies at a point near k = (0.46, 0.14, 0.16). Here k is in the reciprocal axes of the conventional cell."]}, "run_times": {"relaxation_and_ground_state": ["The learned potential PET-MAD, first guess at the structure, which DFT may not use (32 atoms): 16 s on 4 vCPUs (Intel Xeon).", "Our DFT code, r²SCAN+rVV10 single point, 3 runs (32 atoms): from 7 s (20 k-points) to 10 s (32 k-points, spin-polarised) on 16 vCPUs (AMD EPYC), summing to 27 s.", "Our DFT code, r²SCAN+rVV10 relaxation, 4 runs (32 atoms): from 13 s (20 k-points, 10 steps) to 33 s (32 k-points, 16 steps) on 16 vCPUs (AMD EPYC), summing to 79 s.", "Our DFT code, r²SCAN+rVV10 single point with band energies, 2 runs (32 atoms, 32 k-points): 9 s (bands at 29 k-points) and 14 s (bands at 105 k-points) on 16 vCPUs (AMD EPYC).", "Our DFT code, r²SCAN+rVV10+SOC single point with band energies (32 atoms, 20 k-points, bands at 13 k-points): 14 s on 16 vCPUs (AMD EPYC).", "Together these used 39 vCPU-minutes."]}}